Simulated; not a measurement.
{"formula": "Cs3RbK4Br8", "space_group": "R-3m", "property": "electric field gradients and quadrupole couplings", "method": {"name": "r²SCAN+rVV10", "program": "dft", "known_error": "In our tests on 74 crystals, 83 quadrupole couplings of various elements lay typically 10% from the measured ones, and within 25% four times in five, though small ones can be far off."}, "notes": ["The gradients are for atoms at rest. Vzz is the tensor's principal value of largest size. A coupling is the size of eQVzz/h, for the isotope's tabulated quadrupole moment Q (Stone, IAEA, INDC(NDS)-0833, 2021). A site's number counts its element's sites in the structure's order.", "The remaining notes are on the crystal's structure and ground state.", "The gap of a halide in r²SCAN+rVV10 is typically 25 to 35% too narrow, by our tests."], "values": {"sites": {"Cs": {"Vzz_1e21_V_per_m2": -3.79, "asymmetry": 0.44, "isotope": "133Cs", "quadrupole_coupling_size_MHz": 0.314, "highest_NQR_line_MHz": 0.066}, "Rb": {"Vzz_1e21_V_per_m2": -2.04, "asymmetry": 0.0, "isotope": "87Rb", "quadrupole_coupling_size_MHz": 6.57, "highest_NQR_line_MHz": 3.29}, "K1": {"Vzz_1e21_V_per_m2": 0.57, "asymmetry": 0.0, "isotope": "39K", "quadrupole_coupling_size_MHz": 0.827, "highest_NQR_line_MHz": 0.414}, "K2": {"Vzz_1e21_V_per_m2": 0.5, "asymmetry": 0.63, "isotope": "39K", "quadrupole_coupling_size_MHz": 0.723, "highest_NQR_line_MHz": 0.385}, "Br1": {"Vzz_1e21_V_per_m2": -0.33, "asymmetry": 0.0, "Vzz_axis": "along c", "isotope": "79Br", "quadrupole_coupling_size_MHz": 2.5, "highest_NQR_line_MHz": 1.25}, "Br2": {"Vzz_1e21_V_per_m2": 1.65, "asymmetry": 0.2, "Vzz_axis": "along its bonds to K and Rb", "isotope": "79Br", "quadrupole_coupling_size_MHz": 12.3, "highest_NQR_line_MHz": 6.2}}}, "structure": {"cell": {"a": 9.607, "c": 23.957}, "sites": [["Cs", "9d", 0.5, 0, 0.5], ["Rb", "3b", 0, 0, 0.5], ["K", "3a", 0, 0, 0], ["K", "9e", 0.5, 0, 0], ["Br", "6c", 0, 0, 0.2597], ["Br", "18h", 0.1631, 0.8369, 0.591]], "relaxed_in": "r²SCAN+rVV10", "starting_structure": "a calculated one from the Alexandria database"}, "ground_state": {"method": "r²SCAN+rVV10", "program": "dft", "energy_above_hull_meV_per_atom": 27, "magnetic_order": "none"}, "notes_on_the_results": {"notes": ["By Löwdin's projections, Br1's p orbital along the axis of Vzz holds 1.87 electrons, and the two across it 1.87 each on average; Br2's p orbital along the axis of Vzz holds 1.91 electrons, and the two across it 1.88 each on average. These counts move charge from anions to cations, so they compare only between sites with like neighbours, and to about 0.03 electron. In our tests an imbalance of under 0.2 electron followed the gradient poorly."]}, "run_times": {"this_property": ["r²SCAN+rVV10 single point with electric field gradients (16 atoms, 4×4×4 k-mesh): 27 s on 4 vCPUs (Intel Xeon).", "r²SCAN+rVV10 single point (16 atoms, 4×4×4 k-mesh): 26 s on 4 vCPUs (Intel Xeon).", "Together these used 3.5 vCPU-minutes."]}}